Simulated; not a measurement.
{"formula": "VMn2Fe5", "space_group": "I4/mmm", "property": "magnetic ground state among collinear orders", "method": {"name": "r²SCAN", "program": "dft", "known_error": "On metals of V to Ni other than oxides and halides in our tests, it told rightly whether a magnet has a net moment or is an antiferromagnet in 82 of 96, made strong magnets' net moments 14% too large on average, and gave moments to 13 of 22 that have no magnetic order. Its competing phases and elements may have used any of our builds. Put on one zero, their energies agreed within 0.13 meV per atom in nine of ten, but about one magnetic run in fifty ended in another state."}, "notes": ["The moments are spins alone, and a site's is that within a sphere whose radius is about 0.4 of its atom's shortest bond.", "A label such as Fe1 counts that element's sites, in the structure's order.", "Moments that are too large can reverse the polarisation's sign, as they do in iron.", "r²SCAN puts the magnetic metals Cr, Fe and Co too low in energy beside many of their compounds, so one that has been made can seem unstable, most of all where that element is among its competing phases.", "In our tests r²SCAN made most magnetic metals' net moments too large, a few by over half. A weak moment can be several times too large, and even a large one may not be real."], "caution": "Some of these results are doubtful; see the notes after them.", "structure": {"cell": {"a": 4.062, "c": 11.98}, "sites": [["V", "2a", 0, 0, 0], ["Mn", "4e", 0, 0, 0.2516], ["Fe", "2b", 0, 0, 0.5], ["Fe", "8g", 0, 0.5, 0.1185]], "relaxed_in": "r²SCAN", "starting_structure": "a calculated one from the Alexandria database"}, "values": {"magnetic_order": "ferrimagnetic", "kind_of_order_is_decided_in_this_method": true, "net_moment_μB_per_formula_unit": 16.57, "magnetisation_T": 1.95, "site_moments_μB": {"V": -1.82, "Mn": 3.28, "Fe1": 2.41, "Fe2": 2.65}, "spin_polarisation_at_fermi_level_percent": -71, "list_of_orders": [{"order": "the ground state's order (spins opposed in all of the Fe2–V pairs at 2.48 Å, none of the Fe2–Mn pairs at 2.56 Å and none at 2.58 Å)", "energy_meV_per_magnetic_atom": 0}, {"order": "spins opposed in all of the Fe2–V pairs at 2.48 Å, half of the Fe2–Mn pairs at 2.56 Å and half at 2.58 Å", "energy_meV_per_magnetic_atom": 46}, {"order": "spins opposed in all of the Fe2–V pairs at 2.48 Å, all of the Fe2–Mn pairs at 2.56 Å and none at 2.58 Å (1.5 μB on V)", "energy_meV_per_magnetic_atom": 54}, {"order": "Fe opposed to V and Mn (spins opposed in all of the Fe2–V pairs at 2.48 Å, all of the Fe2–Mn pairs at 2.56 Å and all at 2.58 Å)", "energy_meV_per_magnetic_atom": 105}]}, "ground_state": {"method": "r²SCAN", "program": "dft", "energy_above_hull_meV_per_atom": 125}, "notes_on_the_results": {"notes": ["By their coarse meshes of k-points, the list's energies can be several meV off.", "The polarisation is averaged over about 0.1 eV, and is negative since it favours the minority spin.", "Spins are opposed in all of the Fe2–V pairs at 2.48 Å and in none of the Fe2–Mn pairs at 2.56 Å.", "This is the lowest state found from 52 collinear starts. The list's distances and energies, per V or Mn or Fe atom, are from rougher runs with fewer k-points, on the structure relaxed from parallel spins. Some spins of a parallel start turned over by themselves, so there is no relaxed parallel state to compare with. The list leaves out further states, from +65 up."]}}